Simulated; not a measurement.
{"formula": "Sb2S3", "space_group": "Pnma", "property": "point defect", "of": {"defect": "Al on Sb's site", "site": ["Sb", "4c", 0.3526, 0.25, 0.965]}, "method": {"name": "HSE06 supercell at one k-point, with the atoms relaxed from where r²SCAN+rVV10 left them after a search in PBEsol, and corrected for its size, with r²SCAN+rVV10's changes of energy in a larger supercell of 120 atoms", "program": "VASP 6.6.1, with our DFT code for the band gap and the permittivities, and pydefect 0.10.1 for the correction", "known_error": "This sort of defect wasn't checked systematically, but donors' levels deeper than 0.1 eV were 0.3 eV from measured ones on average, and anion vacancies' 0.5 eV; those tests had no larger supercell and no relaxation in the hybrid."}, "notes": ["Only the nearest neighbours are listed, so longer bonds may be left out. An element's sites are numbered in the order in which the structure lists them.", "The remaining notes are on the crystal's structure and ground state.", "The gap in r²SCAN+rVV10 is typically 20 to 30% too narrow, by our tests."], "caution": "Some of these results are doubtful; see the notes after them.", "structure": {"cell": {"a": 11.479, "b": 3.842, "c": 11.215}, "sites": [["Sb", "4c", 0.0289, 0.25, 0.1732], ["Sb", "4c", 0.3526, 0.25, 0.965], ["S", "4c", 0.0496, 0.25, 0.6223], ["S", "4c", 0.2045, 0.25, 0.3091], ["S", "4c", 0.376, 0.25, 0.5608]], "relaxed_in": "r²SCAN+rVV10", "starting_structure": "a calculated one from the Materials Project"}, "values": {"host_band_gap_eV": 1.83, "stable_charges": null, "transition_levels": [{"charges": "0/-2", "above_valence_band_eV": null, "below_conduction_band_eV": null}]}, "ground_state": {"method": "r²SCAN+rVV10", "program": "our DFT code", "energy_above_hull_meV_per_atom": 0, "magnetic_order": "none"}, "notes_on_the_results": {"notes": ["Charges from 0 to −2 were calculated, in a supercell of 60 atoms whose images lie 11.2 Å apart. There, at one mean-value k-point, away from Γ, VASP relaxed 20 defect structures with PBEsol, and then, with r²SCAN+rVV10, the best at each charge that the defect held. A relaxation stops, often at its first step in the second functional, once it is predicted to gain under 4 meV more in the first or 8 meV in the second, and that gain is counted. One that runs out of steps may have up to 50 meV left. The size correction (after Kumagai and Oba) uses a static permittivity of 11 to 123 by axis. Each of two sites of Sb had its own search through the charges. The numbers here are for the site Sb2, on which the defect costs least in PBEsol at a charge of −2.", "VASP then relaxed the perfect cell and two of the defect's structures in HSE06, on the same lattice but without dispersion forces. The perfect cell's atoms moved by up to 0.04 Å, which gained 0.25 eV, and the defect's structures were given the same moves beforehand. The valence-band top is the perfect cell's highest level, moved by r²SCAN's step from its k-point to the true top. The gap of 1.83 eV is HSE06's by our DFT code on r²SCAN's structure, plus the 0.01 eV by which relaxing widened it at the cell's k-point. These values leave out spin–orbit coupling, which narrows the ground state's gap by 0.05 eV.", "With r²SCAN+rVV10, VASP also relaxed the states that are stable or nearly so in a larger supercell, of 120 atoms whose images lie 16.0 Å apart, and corrected them likewise. That changed their energies by −0.05 eV at 0 and −0.09 eV at −2. HSE06 wasn't run in that cell, and its energies at those charges are given the same changes.", "As the Fermi level rises through the gap, the defect's charge seems to go from 0 to −2. (0/−2) isn't settled: at a charge of −1, not every starting structure settled in the search for a distortion that traps its hole. Whatever that state's energy, the charges 0 and −2 cross 1.64 eV above the valence-band top and 0.20 eV below the conduction-band bottom. The charge of 0 may not be stable at all, since the state at a charge of −1 may lie lower. No positive state was found to be stable in the gap.", "Counting from the valence-band top, the study from r²SCAN+rVV10's energies, in HSE06's gap of 1.82 eV on r²SCAN's structure, has (0/−2) unsettled at 1.53 eV.", "At a charge of −2, it has 5 S at 2.23 to 2.46 Å, where Sb had 5 S at 2.42 to 2.82 Å, and lies 0.7 Å off the site. At a charge of 0, it has 5 S at 2.23 to 2.45 Å, where Sb had 5 S at 2.42 to 2.82 Å, and lies 0.6 Å off the site.", "The defect's own relaxation in HSE06 gained 0.02 eV at 0 and 0.07 eV at −2.", "No run was made at a positive charge, since the search stops where PBEsol shows no level of the defect's own for more holes, so such a state isn't ruled out. Not every starting structure settled in the search for a distortion that traps a hole at a charge of −2, so a lower state at a charge of −1 may have been missed.", "The levels on the other site are only for information, and are from r²SCAN+rVV10's energies in the first supercell, counted from HSE06's valence-band top. On Sb1 it costs 0.20 eV more in mid-gap, and has no level in the gap, though that isn't settled. On Sb1 the levels aren't settled, since at a charge of −2 the whole cell rearranged. Started from the same rearrangement, the perfect supercell gains nothing that matters in PBEsol, so the rearrangement is the defect's own, and reaches too far for this cell. So a lower state on another site may have been missed.", "The remaining notes are on the crystal's structure and ground state.", "The crystal's relaxation began in space group Pmn2_1 with 20 atoms in the primitive cell, and ended within 0.03 Å of the higher symmetry of space group Pnma.", "Only estimates put some other structures of this formula higher, so one may still be lower. They rest partly on a stored DFT result in ABINIT's r²SCAN, shifted by a fit to the scale of our DFT code's r²SCAN+rVV10, and partly on a structure that a learned potential relaxed, and DFT didn't."]}, "run_times": {"this_property": ["Our DFT code, r²SCAN single point, 2 runs (20 atoms): 13 s (20 k-points) and 20 s (90 k-points) on 4 vCPUs (AMD EPYC).", "Our DFT code, r²SCAN single point with band energies (20 atoms, 20 k-points, bands at 59 k-points): 11 s on 16 vCPUs (AMD EPYC).", "Our DFT code, r²SCAN single point with band energies, 5 runs (20 atoms): from 13 s (20 k-points, bands at 4 k-points) to 18 s (48 k-points, bands at 4 k-points) on 4 vCPUs (AMD EPYC), summing to 80 s.", "Our DFT code, HSE06 single point with band energies (20 atoms, 32 k-points, bands at 2 k-points): 1.9 min on 32 vCPUs (AMD EPYC).", "Our DFT code, r²SCAN DFPT Γ-point phonons, permittivity and Born charges with their ground state (20 atoms, 32 k-points, 32-point k-mesh for the density and further k-points of its own for the field's response): 2.4 min on 16 vCPUs (AMD EPYC).", "Our DFT code, r²SCAN DFPT Γ-point phonons with their ground state (20 atoms, 126 k-points): 2.1 min on 16 vCPUs (AMD EPYC).", "pydefect, finite-size charge corrections, 10 runs: 2 to 4 s each on 4 vCPUs (AMD EPYC), summing to 29 s.", "Its runs, timed or not, include those on the perfect crystal, and the semilocal search for the defect's structures."]}}